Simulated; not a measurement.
{"formula": "ZrO2", "space_group": "Pbca", "property": "Seebeck coefficient against doping and temperature", "of": {"carriers": "electrons"}, "method": {"name": "Boltzmann equation at a constant relaxation time, on HSE06's bands with spin–orbit coupling, as our own script fitted them to its levels and r²SCAN's", "program": "The DFT code and BoltzTraP2 26.3.1", "known_error": "In our only tests with gaps over 1 eV in r²SCAN, on three oxides and TiCoSb, whose gaps reach 2.2 eV, it fell short of all 14 measured coefficients, typically by a third. Our checks add no k-points between the lines that a note describes, so a value can occasionally be off by several times what they show, above all where many bands cross near an edge, as in a supercell."}, "notes": ["Each mass is that of one parabolic band with as many electrons and the same conductivity or Seebeck coefficient.", "The values without an axis are for grains of all orientations side by side.", "While one sign of carrier conducts, the coefficient depends on how the relaxation time changes with energy, and not on its length. The second set of values has scattering in proportion to the density of states, which in doped crystals missed measurements by more, nearly always falling short, and sometimes had the wrong sign.", "Doping only moves the Fermi level in the static crystal's bands, which is crude at 10²¹ per cm³. Phonon drag and polarons are left out, and whether the crystal can be so doped or so heated isn't calculated.", "The remaining notes are on the crystal's structure and ground state.", "A crystal with this formula and space group has been made, but this one began from another, predicted structure, and needn't have the same arrangement of atoms.", "The gap in r²SCAN is typically 20 to 30% too narrow, by our tests."], "caution": "Some of these results are doubtful; see the notes after them.", "values": {"net_doping_per_cm3": [1e+18, 1e+19, 1e+20, 1e+21], "seebeck_coefficient_microvolt_per_K": {"300 K": [-578, -381, -196, -75], "600 K": [-688, -490, -296, -132], "900 K": [-750, -552, -356, -174]}, "seebeck_coefficient_with_scattering_by_density_of_states_microvolt_per_K": {"300 K": [-516, -320, -136, -27], "600 K": [-612, -414, -221, -62], "900 K": [-672, -474, -278, -99]}, "seebeck_coefficient_by_axis_microvolt_per_K": {"a": {"300 K": [-571, -374, -187, -60], "600 K": [-671, -473, -280, -116], "900 K": [-734, -536, -340, -160]}, "b": {"300 K": [null, null, -194, -103], "600 K": [-711, -514, -322, -167], "900 K": [-790, -592, -396, -216]}, "c": {"300 K": [null, null, -202, -75], "600 K": [-691, -493, -299, -129], "900 K": [-746, -548, -352, -165]}}, "conductivity_over_relaxation_time_1e18_per_ohm_m_s": {"300 K": [0.015, 0.15, 1.5, 12], "600 K": [0.013, 0.13, 1.3, 11], "900 K": [0.01, 0.1, 1.0, 8.8]}, "conductivity_over_relaxation_time_by_axis_1e18_per_ohm_m_s": {"a": {"300 K": [0.016, 0.16, 1.5, 10], "600 K": [0.012, 0.12, 1.1, 8.6], "900 K": [0.0087, 0.087, 0.85, 6.9]}, "b": {"300 K": [null, null, 0.6, 5.3], "600 K": [0.0057, 0.057, 0.56, 5.5], "900 K": [0.0053, 0.053, 0.53, 5.1]}, "c": {"300 K": [null, null, 2.4, 20], "600 K": [0.021, 0.21, 2.1, 18], "900 K": [0.017, 0.17, 1.7, 14]}}, "fermi_level_above_the_conduction_band_bottom_eV": {"300 K": [-0.11, -0.05, 0.02, 0.15], "600 K": [-0.28, -0.16, -0.04, 0.12], "900 K": [-0.49, -0.31, -0.13, 0.08]}, "conductivity_mass_in_electron_masses": {"300 K": [1.8, 1.8, 1.9, 2.4], "600 K": [2.2, 2.2, 2.2, 2.6], "900 K": [2.7, 2.7, 2.8, 3.2]}, "seebeck_mass_in_electron_masses": {"300 K": [1.9, 1.9, 2.0, 2.6], "600 K": [2.3, 2.3, 2.3, 2.6], "900 K": [2.4, 2.4, 2.5, 2.5]}, "highest_power_factor_over_relaxation_time_1e10_W_per_m_K2_s": {"300 K": 6.7, "600 K": 19, "900 K": 27}, "doping_at_that_power_factor_per_cm3": {"300 K": 1e+21, "600 K": 9e+20, "900 K": 1e+21}, "seebeck_coefficient_at_that_power_factor_microvolt_per_K": {"300 K": -75, "600 K": -141, "900 K": -174}, "with_a_coefficient_of_at_least_100_microvolt_per_K": {"highest_power_factor_over_relaxation_time_1e10_W_per_m_K2_s": {"300 K": null}, "doping_at_that_power_factor_per_cm3": {"300 K": null}, "seebeck_coefficient_at_that_power_factor_microvolt_per_K": {"300 K": null}}, "gap_of_these_bands_eV": 5.17}, "structure": {"cell": {"a": 5.206, "b": 5.327, "c": 10.224}, "sites": [["Zr", "8c", 0.0413, 0.1583, 0.1381], ["O", "8c", 0.1721, 0.6636, 0.5322], ["O", "8c", 0.2481, 0.5877, 0.7751]], "relaxed_in": "r²SCAN", "starting_structure": "a calculated one from the Alexandria database"}, "ground_state": {"method": "r²SCAN", "program": "dft", "energy_above_hull_meV_per_atom": 9, "magnetic_order": "none"}, "notes_on_the_results": {"notes": ["The bands are r²SCAN's, corrected by a fit to HSE06's own levels at 38 k-points. Near the edges the fit misses a point that is left out of it by about 1 meV, on average.", "The bands have a gap of 5.17 eV, against a gap of 4.11 eV in r²SCAN with spin–orbit coupling.", "Within 0.3 eV of their bottom, the conduction bands have minima at Γ (one valley).", "The sums count the calculated bands' states within 1.2 eV of the band edges, with BoltzTraP2's limit on the Fermi function's argument (fd._FD_XMAX) set to 60. For the second set, our script finds the mean squared velocity at each energy in bins of 0.005 meV, on up to eight randomly shifted k-meshes.", "BoltzTraP2 interpolated the bands from 315 k-points that symmetry leaves distinct, and misses further points near the edges by about 1 meV. The crystal's lattice planes lie up to 10.2 Å apart, so each k-point near a band edge was put on a line of 12 across the zone, at right angles to those planes. As a check, the sums were repeated with lines of half as many, and with a Fourier series that is smoother from one line to the next, each time with other random shifts. That changes the given tables of Seebeck coefficients and conductivities by 5% or less, with a coefficient's size taken as at least 86 μV/K and at most 500. Any that it changes by over 5%, or doesn't give, is null, as is an axis's coefficient wherever its conductivity is. So is any mass or power factor that rests on one, or itself changes by over 10%, or whose best doping isn't settled.", "The highest power factor is sought among the dopings of 10¹⁷ to 10²¹ per cm³ that give the coefficient the carriers' own sign, and leave the Fermi level within 0.5 eV of the gap. At 300 and 900 K it is still rising at one of those limits. At 300 K its coefficient is under 100 μV/K in size, so the carriers' own conduction of heat would leave a poor thermoelectric.", "The remaining notes are on the crystal's structure and ground state.", "The crystal lies 9 meV per atom above another structure of this formula, a measured one (COD 2300296) in space group P2_1/c."]}, "run_times": {"this_property": ["r²SCAN+SOC single point with band energies, 7 runs (24 atoms, 36 k-points): from 10 s (bands at 5 k-points) to 28 s (bands at 39 k-points) on 16 vCPUs (Intel Xeon), summing to 2.2 min.", "Gaussian-process model of a hybrid's correction to the bands, 3 runs: 2 to 3 s each on 4 vCPUs (Intel Xeon), summing to 7 s.", "HSE06+SOC single point with band energies, 4 runs (24 atoms, 18 k-points, light settings): from 63 s (bands at 6 k-points) to 2.1 min (bands at 9 k-points) on 32 vCPUs, summing to 6.7 min.", "r²SCAN+SOC single point with band energies, 3 runs (24 atoms, 36 k-points): from 45 s to 3.1 min (both of those: bands at 72 k-points) on 16 vCPUs (Intel Xeon), summing to 5.9 min.", "BoltzTraP2, band interpolation and Boltzmann transport, 3 runs (24 atoms, 20 bands): from 21 s (315 irreducible k-points) to 25 s (212 irreducible k-points) on 4 vCPUs (Intel Xeon), summing to 71 s.", "BoltzTraP2, band interpolation and search for valleys (24 atoms, 20 bands, 106 irreducible k-points): 2 s on 4 vCPUs (Intel Xeon).", "Together these used 5.8 vCPU-hours."]}}